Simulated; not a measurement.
{"formula": "Bi2Te", "space_group": "I4_1/amd", "property": "band gap", "method": {"name": "HSE06, without phonons or spin–orbit coupling, but for the values that name the coupling", "program": "dft", "known_error": "In our tests HSE06 closed several narrow gaps, of up to 0.3 eV, and an optical one of 0.75 eV. A zero can also be false where the real crystal has a lower symmetry."}, "notes": ["The calculation keeps the crystal's symmetry, so it could miss a gap that needs orbitals or charges to order, or atoms to pair."], "caution": "The crystal's structure or ground state is in some doubt; see the notes after the results.", "values": {"band_gap_eV": 0.0, "band_gap_with_spin_orbit_eV": 0.0}, "structure": {"origin_choice": 2, "cell": {"a": 8.215, "c": 6.18}, "sites": [["Bi", "8c", 0, 0, 0], ["Te", "4b", 0, 0.25, 0.375]], "relaxed_in": "r²SCAN+rVV10", "starting_structure": "a calculated one from the Alexandria database"}, "ground_state": {"method": "r²SCAN+rVV10", "program": "dft", "energy_above_hull_meV_per_atom": 101, "band_gap_eV": 0.0, "band_gap_with_spin_orbit_eV": 0.0, "magnetic_order": "none"}, "notes_on_the_results": {"notes": ["When HSE06 is made self-consistent with spin–orbit coupling, any gap is still under 0.05 eV.", "The remaining notes are on the crystal's structure and ground state.", "Another structure of this formula, one built by analogy with a form of Sb₂Te, in space group P-3m1, lies 87 meV per atom below the crystal."]}, "run_times": {"this_property": ["HSE06 single point with band energies (6 atoms, 5×5×5 k-mesh, bands at 14 k-points): 27 s on 16 vCPUs (AMD EPYC).", "HSE06+SOC single point with band energies (6 atoms, 5×5×5 k-mesh, bands at 3 k-points): 99 s on 32 vCPUs (AMD EPYC).", "Together these used 60 vCPU-minutes."]}}